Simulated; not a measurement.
{"step": "Ti(CH3)Cl3* → TiCl3* + CH3*", "covered_by": "Ti*, 26 in the cell, or 19.0 a nm²", "face": "γ-TiAl(110)", "about": "Part of a network of reactions for the thermal atomic layer deposition of TiAl on itself. The slab was cut from the crystal at rev-vdW-DF2's lattice (a = 2.808, c = 4.064 Å), and is 8.4 Å thick, with its lowest 57% of atoms held and Al outermost. Its indices are those of the usual four-atom cell, whose a is √2 times that one. In rev-vdW-DF2 it had the lowest surface energy, by only 1 to 3%, of 8 endings of 5 low-index faces that aren't polar, each in its smallest cell, at chemical potentials midway between those of the film's equilibria with its two neighbouring solids. In rev-vdW-DF2's tests of this slab with Cl, CO and an adatom, a finer k-mesh than the energies' moved an energy of adsorption by up to 0.02 eV (1.3%), a wider cell (where the site was the same) by 0.02 eV (1.4%), and more held layers by 0.09 eV (6.0%), where the percentages are of those energies' mean size. The film is taken to be this form of the crystal, though it may grow in another, or be amorphous. The clean slab has no moment in rev-vdW-DF2, but r²SCAN+rVV10 has a magnetic state that is 5 meV an atom lower, which isn't used.", "method": "Plane-wave PAW DFT in our DFT code. rev-vdW-DF2 made the structures and vibrations, from starts that learned potentials proposed, and r²SCAN+rVV10, optB88-vdW and RPBE are single points on those structures. optB88-vdW is close kin to rev-vdW-DF2, so their agreement shows little. RPBE has no dispersion, so it binds large fragments too weakly, to the slab and to each other. A star marks what is adsorbed. Energies are electronic, with no zero-point energy unless they say so. PET-MAD ran with D3 dispersion. The slab is Al48Ti36, with its lowest 48 atoms held, in a cell of 1.37 nm² by 27.5 Å, with a dipole correction. Its k-mesh is 2×2 shifted for structures and 3×3 for energies, which are extrapolated from a Gaussian smearing of 0.2 eV. Each energy had a search for lower electronic states. rev-vdW-DF2's also tested for a magnet, and the other methods have spin only where it found one. In a bond or a structure the slab's atoms are marked (s) and the layer's (l), and z is from the slab's highest atom under the layer alone. Atoms count as bonded within 1.22 times the sum of their covalent radii plus 0.1 Å, and hollows of different stacking aren't told apart. Wavenumbers are with the slab held still, so by the reduced mass the stretch of a bond to one of its atoms is too low, by up to about half where that atom is much the lighter. The layer is held still too, so the stretch of a heavy atom's bond to one of its light atoms can be several times too low. The layer serves as the surface. Its atoms stay near their places in the lowest arrangement found in which all touch the slab, and none of the slab's moves by over about 1.8 Å. Each energy is taken against that layer alone. Whatever the equation names is added to the whole layer. Whether such a layer would form, or last at a process's temperature, isn't tested here. Each reactant and product is at its lowest found, in a cell of its own with the whole layer.", "the_layer_alone_in_rev-vdW-DF2": {"copies_by_their_bonds": {"Ti to 4 Al and 1 Ti": 12, "Ti to 1 Al": 10, "Ti to 2 Al": 4}, "contacts_of_bonding_length_between_copies": {"Ti–Ti": 82}}, "search": "The learned potential PET-MAD began 18 scans and 40 guesses with the bonds half made, and refined the lowest. Another search began from a low pose of Ti(CH3)Cl3* that DFT had relaxed. DFT tried only the lowest few paths, and a lower one may exist. Moves between sites are taken to be faster than the step.", "known_errors": ["Against 15 barriers of small molecules on Ru, Rh, Ir and NiAl, derived from measurements (three are those of functionals that match molecular beams, one of them RPBE), the mean absolute error was 0.41 eV (46% of the mean size) in rev-vdW-DF2, 0.50 (55%) in r²SCAN+rVV10, 0.35 (39%) in optB88-vdW and 0.16 (18%) in RPBE. On average rev-vdW-DF2 put the 7 from the gas 0.56 eV (77%) too low, the 5 splittings on the surface 0.29 eV (31%) too low and the 3 recombinations 0.28 eV (22%) too high. In rev-vdW-DF2, 29 differences between them of over 0.2 eV (0.87 on average) were 58% off, and 86% had the right sign. So rev-vdW-DF2 missed our pass mark (0.2 eV and 25%, with differences under 50% off and 85% right in sign). RPBE met it. Trends between faces are barely tested. No measured case had a halogen, a precursor or a large ligand, or was on Mo or a silicide.", "In all 26 whole reactions that were checked against tabulated enthalpies (of metal halides, carbonyls and RuO₄), all four methods put the way from the gaseous precursor to the film too far uphill, by a mean 1.6 to 1.9 eV a molecule (47% to 57% of the mean size). Their spread doesn't show this error, and how it's shared among the steps is unknown.", "That check is of clean faces. Among spectators only two values were checked, water's binding among O on Ru and CO's barrier to burning among O on Rh (with 0.44 of a layer, against the measured 0.5), and the mean absolute error was 0.18 eV (20% of the mean size) in rev-vdW-DF2, 0.33 (37%) in r²SCAN+rVV10, 0.18 (21%) in optB88-vdW and 0.27 (30%) in RPBE. These are too few for a pass.", "A lower arrangement may exist. A fragment that is no step's reactant has seldom had such a start.", "Of 161 random states and tops on covered faces, a search twice as long from another seed found one lower by over 0.1 eV for 29 (18%), by 1.12 eV at most, and only a higher one for 25. It found one for 1 of the 2 that had none.", "In 14 random cases with no spin in the narrower cells, VASP's r²SCAN+rVV10 gave the saddles' heights over their two ends within 0.008 eV of this program's on average (1.0% of their mean size), and 0.04 eV at worst."], "outcome": "In DFT a rough band between a minimum of the reactants and one of the products showed no saddle above both, so the top is the highest minimum on it.", "top_above_the_reactants_eV": {"covered": {"r²SCAN+rVV10": 1.1, "optB88-vdW": 0.91, "RPBE": 0.99}, "clean": {"rev-vdW-DF2": 0.7, "r²SCAN+rVV10": 0.76, "optB88-vdW": 0.71, "RPBE": 0.66}}, "top_above_the_free_molecule_eV": {"covered": {"r²SCAN+rVV10": -6.44, "optB88-vdW": -5.99, "RPBE": -4.2, "signs": "agree"}, "clean": {"rev-vdW-DF2": -1.66, "r²SCAN+rVV10": -1.74, "optB88-vdW": -1.67, "RPBE": -0.48}}, "rise_of_the_top_from_the_clean_face_eV": {"r²SCAN+rVV10": -4.7, "optB88-vdW": -4.32, "RPBE": -3.72, "signs": "agree"}, "rates": {"about": "By transition-state theory, at kT/h over the highest in free energy of the top and the two sides, with no tunnelling, diffusion or count of equivalent paths. Where two fragments meet, a constant is per site, and is to be multiplied by both coverages. The adsorbate's atoms vibrate harmonically on a rigid slab, with imaginary modes and those under 50 cm⁻¹ raised to that, which understates the entropy of what is loosely bound. They leave out the layer's own vibrations and the entropy of its arrangements. The products apart have no energy here, so no rise to them is counted.", "°C": [200, 300, 400], "forward": {"rev-vdW-DF2_zero_point_change_to_the_top_eV": 0.01, "rev-vdW-DF2_prefactor_over_the_top_at_300_°C_per_s": "9.3e+12", "log10_rate_constant_per_s": {"rev-vdW-DF2": [2.9, 4.7, 6.0], "r²SCAN+rVV10": [1.1, 3.2, 4.7], "optB88-vdW": [3.1, 4.9, 6.2], "RPBE": [2.3, 4.2, 5.6], "range": [2.0, 1.7, 1.5], "range_without_RPBE": [2.0, 1.7, 1.5]}}, "from_the_gas": {"about": "Of an ideal gas that is trapped at every collision, and then either leaves or takes this step, on 15 sites a nm².", "collisions_per_site_and_s_at_10_Pa": [6200.0, 5600.0, 5200.0], "log10_chance_per_collision": {"rev-vdW-DF2": [0.0, 0.0, 0.0], "r²SCAN+rVV10": [0.0, 0.0, 0.0], "optB88-vdW": [0.0, 0.0, 0.0], "RPBE": [0.0, 0.0, 0.0], "range": [0.0, 0.0, 0.0], "range_without_RPBE": [0.0, 0.0, 0.0]}}}, "in_rev-vdW-DF2": {"apart": {"Ti(CH3)Cl3*": "Ti to 6 Ti; C to 2 Ti; H to 1 Ti; Cl to 3 Ti (×2); Cl to 2 Ti", "CH3*": "C to 3 Ti"}, "along_the_path": {"before": {"eV_against_the_top_on_the_structures_mesh": 0.0, "parting_Ti1–C2_Å": 2.3, "bonded": "Ti to 5 Ti; C to 2 Ti; H to 1 Ti; Cl to 3 Ti; Cl to 2 Ti (×2)"}, "top": {"eV_against_the_top_on_the_structures_mesh": 0.0, "parting_Ti1–C2_Å": 2.3, "bonded": "Ti to 5 Ti; C to 2 Ti; H to 1 Ti; Cl to 3 Ti; Cl to 2 Ti (×2)"}, "after": {"eV_against_the_top_on_the_structures_mesh": -0.86, "parting_Ti1–C2_Å": 3.66, "bonded": "Ti to 7 Ti; C to 2 Ti; Cl to 3 Ti; Cl to 2 Ti (×2)"}}, "at_the_top": {"bonds_to_the_slab_Å": {"Ti1–Ti(l)": [2.71, 2.77, 2.82, 2.9, 2.93], "C2–Ti(l)": [2.39, 2.4], "H3–Ti(l)": [2.14], "Cl6–Ti(l)": [2.52, 2.53, 2.67], "Cl7–Ti(l)": [2.54, 2.63], "Cl8–Ti(l)": [2.41, 2.6]}, "own_bonds_Å": {"Ti1–C2": 2.3, "C2–H3": 1.13, "C2–H4": 1.12, "C2–H5": 1.13, "Ti1–Cl6": 2.68, "Ti1–Cl7": 2.71, "Ti1–Cl8": 2.52}, "bader_charge_e": "not given, as its basins were doubtful", "work_function_eV": {"the_layer_alone": 3.67, "with_it": 3.69}, "moment_of_the_cell_μB": 1.32, "wavenumbers_cm-1": "68 90 104 109 125 153 162 164 190 200 204 246 283 325 356 471 571 722 1259 1334 1336 2618 2661 2815", "structure_Å": "Ti1 0.00 0.00 3.36; C2 0.21 2.21 3.97; H3 1.16 2.83 4.03; H4 0.17 1.71 4.96; H5 -0.58 3.01 4.03; Cl6 -2.41 0.70 4.30; Cl7 -1.04 -2.36 4.20; Cl8 2.40 0.21 4.09; Ti(l) -2.34 -0.63 2.15; Ti(l) 2.38 -1.09 2.06; Ti(l) 0.09 0.60 0.66; Ti(l) -1.46 2.14 2.26; Ti(l) 1.84 1.92 2.22; Ti(l) -4.12 1.98 2.94; Ti(l) 0.76 -3.29 2.65; Ti(l) -2.17 -3.48 2.11"}}, "notes": ["Past the top further bonds part, to give TiCl2* + CH3* + Cl*, so the path doesn't end at the equation's products."], "doubts": ["Some of these results are doubtful; see the notes after them."], "notes_on_the_results": {"doubts": ["Ti(CH3)Cl3* moves distant atoms of the slab or the layer by up to 0.76 Å, so its energy may include a change of the face itself.", "In rev-vdW-DF2 3 of 4 starts of Ti(CH3)Cl3* didn't stay as they were. The lowest of those became Ti(CH3)Cl2* + Cl*, 0.16 eV below the given state, which may be short-lived.", "On PET-MAD 101 of 112 starts of Ti(CH3)Cl3* broke up, so it may split as it lands. Its state is only the lowest that stayed whole.", "CH3* moves distant atoms of the slab or the layer by up to 0.71 Å, so its energy may include a change of the face itself.", "The top moves distant atoms of the slab or the layer by up to 0.72 Å, so its energy may include a change of the face itself.", "The top has a moment, but r²SCAN+rVV10 would make the whole slab a magnet. So that method ran without spin, and its energy includes rev-vdW-DF2's change with spin, of -0.02 eV."]}, "run_times": ["a search for a fragment's layers with the learned potential PET-MAD (112 atoms): 2,841 s on 16 vCPUs (AMD EPYC).", "anneals by molecular dynamics, and relaxations with a learned potential, and not DFT (110 atoms): 113 s on one shared H100.", "relaxations with a learned potential, and not DFT (110 atoms): 1 s on one shared H100.", "rev-vdW-DF2 relaxation of a slab in our DFT code, 2 runs (110 atoms): 72 to 293 s each on 16 vCPUs (AMD EPYC).", "rev-vdW-DF2 single point on a slab in our DFT code, with a search for lower electronic states, 4 runs (110 to 118 atoms): 116 to 600 s each on 16 vCPUs (AMD EPYC, Intel Xeon).", "a search for a fragment's poses with the learned potential PET-MAD (118 atoms): 2,079 s on 16 vCPUs (AMD EPYC).", "a search for a step's saddles with the learned potential PET-MAD, 2 runs (118 atoms): 1,649 to 2,715 s each on 16 vCPUs (AMD EPYC, Intel Xeon).", "rev-vdW-DF2 search for a saddle and its ends in our DFT code, with the learned potential PET-MAD choosing the steps (118 atoms): 3,505 s on 16 vCPUs (AMD EPYC).", "r²SCAN+rVV10 single point on a slab in our DFT code, with a search for lower electronic states, 2 runs (110 to 118 atoms): 227 to 580 s each on 16 vCPUs (AMD EPYC, Intel Xeon).", "optB88-vdW single point on a slab in our DFT code, with a search for lower electronic states (110 atoms): 69 s on 16 vCPUs (AMD EPYC).", "RPBE single point on a slab in our DFT code, with a search for lower electronic states (110 atoms): 75 s on 16 vCPUs (AMD EPYC).", "rev-vdW-DF2 single point on a slab in our DFT code, with a search for lower electronic states (118 atoms): 571 s on 32 vCPUs (AMD EPYC).", "optB88-vdW single point on a slab in our DFT code, with a search for lower electronic states (118 atoms): 620 s on 32 vCPUs (AMD EPYC).", "RPBE single point on a slab in our DFT code, with a search for lower electronic states (118 atoms): 564 s on 32 vCPUs (AMD EPYC).", "rev-vdW-DF2 force constants of an adsorbate by finite differences in our DFT code, 2 runs (118 atoms): 1,948 to 3,455 s each on 16 vCPUs (Intel Xeon)."]}